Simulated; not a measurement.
{"formula": "Na4MnTeO6", "space_group": "C2", "property": "electric field gradients and quadrupole couplings", "method": {"name": "r²SCAN+U (U = 1.7 eV on Mn)", "program": "dft", "known_error": "In our tests on 74 crystals, none a known magnet or with a U, 83 quadrupole couplings lay typically 10% from the measured ones, but small ones can be far off, and in four salts with nearly degenerate d orbitals Fe's Mössbauer splittings were mostly 1.6 to 3 times too large."}, "notes": ["The gradients are for atoms at rest. Vzz is the tensor's principal value of largest size. A coupling is the size of eQVzz/h, for the isotope's tabulated quadrupole moment Q (Stone, IAEA, INDC(NDS)-0833, 2021). A site's number counts its element's sites in the structure's order.", "Spin–orbit coupling is left out, which can move the gradients at and beside Te. In our tests it moved some heavy elements' by next to nothing, and Bi's in Bi₂Se₃ by over half.", "The gradients are those of the magnetic state, whose order, uneven filling of the orbitals or slight distortion can give a site a gradient or an asymmetry that the structure's symmetry forbids. Where it makes a site's atoms differ, the largest is given. An NQR line leaves out the hyperfine field of that order, which would split it.", "The remaining notes are on the crystal's structure and ground state.", "In our tests on oxides of divalent Mn or Ni, the gap in r²SCAN with a U was mostly too narrow, by up to 1.8 eV.", "r²SCAN+U can choose the wrong magnetic order, or give one to a crystal that really has none."], "caution": "Some of these results are doubtful; see the notes after them.", "values": {"sites": {"Na1": {"Vzz_1e21_V_per_m2": -2.12, "asymmetry": 0.94, "Vzz_axis": "at 38° to its shortest bond (to O)", "isotope": "23Na", "quadrupole_coupling_size_MHz": 5.34, "highest_NQR_line_MHz": 3.04}, "Na2": {"Vzz_1e21_V_per_m2": -0.96, "asymmetry": 0.18, "Vzz_axis": "at 55° to its shortest bond (to O)", "isotope": "23Na", "quadrupole_coupling_size_MHz": 2.41, "highest_NQR_line_MHz": 1.21}, "Na3": {"Vzz_1e21_V_per_m2": -1.76, "asymmetry": 0.21, "Vzz_axis": "at 14° to its shortest bond (to O)", "isotope": "23Na", "quadrupole_coupling_size_MHz": 4.42, "highest_NQR_line_MHz": 2.23}, "Na4": {"Vzz_1e21_V_per_m2": 1.12, "asymmetry": 0.18, "Vzz_axis": "at 66° to its shortest bond (to O)", "isotope": "23Na", "quadrupole_coupling_size_MHz": 2.81, "highest_NQR_line_MHz": 1.41}, "Mn": {"Vzz_1e21_V_per_m2": 3.51, "asymmetry": 0.19, "isotope": "55Mn", "quadrupole_coupling_size_MHz": 28.0, "highest_NQR_line_MHz": 8.34}, "Te": {"Vzz_1e21_V_per_m2": -2.31, "asymmetry": 0.05}, "O1": {"Vzz_1e21_V_per_m2": 11.0, "asymmetry": 0.25, "isotope": "17O", "quadrupole_coupling_size_MHz": 6.82, "highest_NQR_line_MHz": 2.02}, "O2": {"Vzz_1e21_V_per_m2": 11.4, "asymmetry": 0.25, "isotope": "17O", "quadrupole_coupling_size_MHz": 7.07, "highest_NQR_line_MHz": 2.1}, "O3": {"Vzz_1e21_V_per_m2": 11.1, "asymmetry": 0.24, "isotope": "17O", "quadrupole_coupling_size_MHz": 6.87, "highest_NQR_line_MHz": 2.04}}}, "structure": {"cell": {"a": 5.565, "b": 9.571, "c": 5.675, "beta": 109.84}, "sites": [["Na", "2a", 0, 0, 0], ["Na", "2a", 0, 0.3207, 0], ["Na", "2a", 0, 0.6647, 0], ["Na", "2b", 0, 0.1614, 0.5], ["Mn", "2b", 0, 0.829, 0.5], ["Te", "2b", 0, 0.4943, 0.5], ["O", "4c", 0.2036, 0.6444, 0.711], ["O", "4c", 0.2184, 0.4867, 0.2954], ["O", "4c", 0.2274, 0.3534, 0.7123]], "relaxed_in": "r²SCAN+U (U = 1.7 eV on Mn)", "starting_structure": "a calculated one from the Open Quantum Materials Database"}, "ground_state": {"method": "r²SCAN+U", "program": "dft", "energy_above_hull_meV_per_atom": 9, "magnetic_order": "antiferromagnetic"}, "notes_on_the_results": {"notes": ["Where the asymmetry is near 1, Vzz's sign and axis say little."]}, "run_times": {"this_property": ["r²SCAN+U single point with electric field gradients (24 atoms, 147 k-points, spin-polarised): 70 s on 16 vCPUs (Intel Xeon)."]}}